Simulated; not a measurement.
{"property": "binding of a point defect to a dislocation", "host": "GaN", "host_structure": "wurtzite", "dislocation": "threading screw (c-type) dislocation", "burgers_vector": "[0001], 5.18 Å long", "line": "[0001]", "form": "a bonding that the learned potential proposed", "defect": "Cu in place of Ga", "series": ["Substitutes for Ga, and its vacancy, at the threading screw (c-type) dislocation in GaN, by defect", "Cu in place of Ga at the dislocations of GaN, by dislocation"], "definition": "The defect's energy in the perfect crystal less that at its best place found at the core, each over the same cell without it, so that a positive value means attraction. The defect is defined by the atoms added and removed, and may take any shape. The main value has the Fermi level at the middle of each method's own gap, and on each side the charge that HSE06 makes stable there, among those found. The cores' own bands keep their filling.", "cell": "A periodic cell of 672 atoms, 10.4 Å long along the line, has two straight dislocations of opposite sign. Each lies 18 Å from the nearest other, and the cell was strained to cancel its mean stress, except along the line. One dislocation takes the defect.", "method": "Plane-wave PAW DFT in our DFT code, at 0 K, with no vibrations or spin–orbit coupling. Every run has a cutoff of 330 eV (the middle of its fade, and below the program's default for many elements) and Gaussian smearing of 0.01 eV. r²SCAN relaxed the structures, at its own lattice. The values in HSE06 and a dielectric-dependent r²SCAN hybrid (18.4% exact exchange, which is 1/ε∞ in r²SCAN) are single points on those. Each supercell's energy follows our DFT code's search for lower electronic states, magnetic ones included. The reference is a perfect supercell of 672 atoms with the same length along the line. Forces are under 0.02 eV/Å, at the k-point (¼, ¼, ¼). Charged cells have Kumagai and Oba's correction, with r²SCAN's static permittivity (a mean of 9.9), and the two cells are aligned by the potential at the atoms farthest from the cores. A charge counts only where our own test finds its carriers bound to the defect, and not spread through the cell or along a core. A carrier that only a hybrid's own relaxation would trap is missed.", "search": "At the core the learned potential PET-MAD made 62 relaxations, from unlike sites and from random leaps. At each charge of the main search another learned potential relaxed 42 starts. DFT relaxed 20 structures: the lowest of those and some sites picked for their strain or bonding, and at other charges its own lowest and some with a bond opened. The perfect crystal was searched likewise, with 7 in DFT.", "known_errors": "This kind of calculation missed its small check against measurements. In Si, r²SCAN binds neutral O 44% and neutral B 90% more strongly than measured, and neutral Au 53% more weakly, though measurements average over sites. A weaker check of sites, mostly against images of nitride alloys, passed with 9 of 10: in eight cases in GaN, AlN and diamond (four from one experiment) r²SCAN puts the solute on the observed side of the core, as its size alone would, and in GaN it picks the dislocation that gathers more Al, but not the one that gathers more Mg. Binding energies in other hosts, and the charge levels, are unchecked. In 15 repeats, a cell with 1.8 times the atoms changed r²SCAN's binding by 0.025 eV (3%) on average, and by up to 0.08 eV (20%) for a charged dopant in GaAs. In 5, a longer line changed it by 0.016 eV (1%) on average. In 29 random cases, two searches from different seeds, one twice as wide and neither with exchanges of atoms, gave main values within 0.05 eV in 25. For a vacancy and an interstitial in SiC they differed by 0.6 and 0.7 eV (19 and 66%). In 6 cases the energy at some charge differed by over 0.1 eV, so the other charges and the levels are less sure. On 67 bindings in 14 semiconductors, r²SCAN in VASP differed by 0.024 eV (2%) on average, and at most by 0.18 eV (43%), for Cu in InP. That leaves out five in which VASP ended in another spin state, and those in which it gave no value. In 58 tests of r²SCAN, PBEsol and RPBE on small cells, these settings gave forces within 0.5% of those at 600 eV with the default cores.", "charge": {"at_the_core": 1, "in_the_perfect_crystal": -1}, "binding_energy_eV": {"r²SCAN": 3.3, "HSE06": 3.35, "dielectric-dependent r²SCAN hybrid": 3.23}, "agreement": "All find attraction. They span 0.12 eV, or 4% of their mean size.", "by_charge": {"+2": {"r²SCAN at the core": "2 N at 1.82–1.85 Å, 0.0 μB, but not stable while the clean core is neutral, so the core itself may hold these carriers", "r²SCAN in the perfect crystal": "leaves holes in a band"}, "+1": {"r²SCAN at the core": "2 N at 1.84–1.85 Å, 1.0 μB", "r²SCAN in the perfect crystal": "4 N at 1.95–1.96 Å, 3.0 μB", "binding_eV": {"r²SCAN": 4.56, "HSE06": 5.27}}, "0": {"r²SCAN at the core": "2 N at 1.85–1.87 Å, 0.0 μB", "r²SCAN in the perfect crystal": "4 N at 1.96–1.99 Å, 2.0 μB", "binding_eV": {"r²SCAN": 3.47, "HSE06": 3.76}}, "−1": {"r²SCAN at the core": "2 N + 1 Ga at 1.89–2.30 Å, 1.0 μB", "r²SCAN in the perfect crystal": "4 N at 1.96–2.04 Å, 1.0 μB", "binding_eV": {"r²SCAN": 1.99}}, "−2": {"r²SCAN at the core": "3 N + 1 Ga at 1.92–2.33 Å, 0.0 μB", "r²SCAN in the perfect crystal": "4 N at 2.03–2.09 Å, 0.0 μB", "binding_eV": {"r²SCAN": 2.25, "HSE06": 2.18}}}, "charge_levels": {"about": "Transitions between the charges that count, in eV above the perfect crystal's valence edge, so with no shallow, hydrogen-like ones. HSE06 has only the charges that r²SCAN makes stable in or near its gap, at the core or in the crystal. The core's are given only within the window in which the clean core stays neutral, as judged by the clean array's bands and by opening a bond to trap two carriers, with like trials of one.", "r²SCAN": {"crystal's_gap": 2.37, "in_the_perfect_crystal": {"+1/0": 0.19, "0/−1": 0.92, "−1/−2": 2.29}, "window": [1.02, 2.25], "at_the_core": {"+1/0": 1.28, "0/−2": 2.22}, "binding_eV_with_the_Fermi_level_at_the_window's_ends": [3.63, 2.2]}, "HSE06": {"crystal's_gap": 3.21, "in_the_perfect_crystal": {"+1/0": 0.3, "0/−1": 0.99, "−1/−2": 2.94}, "window": [1.36, 3.07], "at_the_core": {"+1/0": 1.81, "0/−2": 2.75}, "binding_eV_with_the_Fermi_level_at_the_window's_ends": [3.84, 2.18]}}, "by_place": {"about": "r²SCAN's binding at each unlike place that it relaxed, with the charge 0 there and in the perfect crystal. It leaves out 1 where the defect didn't hold that charge or the other dislocation changed, which may be lower.", "columns": ["x from the core's middle (Å)", "y", "the clean site's volume (% over the crystal's)", "nearest atoms", "binding (eV)"], "rows": [[0.6, -1.0, 9.0, "2 N at 1.85–1.87 Å, with 0 μB, for 2 in the crystal", 3.47], [-1.6, 0.6, 7.6, "3 N + 1 Ga at 1.93–2.30 Å, with 0 μB, for 2 in the crystal", 3.04], [2.3, 0.5, -2.9, "3 N at 1.87–2.00 Å, with 0 μB, for 2 in the crystal", 2.62], [1.8, 2.6, 2.4, "3 N at 1.88–1.95 Å, with 0 μB, for 2 in the crystal", 2.43], [1.9, -3.5, -3.5, "4 N at 1.95–1.97 Å", 0.94]]}, "structures_in_r²SCAN": {"about": "Of the main states. Atoms are given in Å from the guest, with z along the line, and at the core y normal to {1-100}. The crystal's nearest neighbours are 1.95 Å apart. A Löwdin charge depends on its basis, and suits only a comparison of the two places.", "clean_core": {"period_ang": 5.18, "in_5.18_ang_of_line": {"rings_of_3_4_5_or_7_atoms": {"4": 2, "7": 12}, "atoms_without_their_four_usual_neighbours": {"Ga bonded to 1 Ga and 3 N": 2, "N bonded to 3 Ga and 1 N": 2}}, "shortest_and_longest_bonds_ang": {"Ga–N": [1.88, 2.18], "Ga–Ga": [2.25, 2.25], "N–N": [1.48, 1.48]}, "least_and_greatest_bond_angle_deg": [73, 135]}, "at_the_core": {"ang_from_the_core's_middle": 1.2, "clean_site's_Voronoi_volume_percent_over_the_crystal's": 9.0, "clean_site's_neighbours": {"Ga": 1, "N": 3}, "electron's_potential_energy_at_the_clean_site_over_the_far_atoms'_eV": 0.29, "nearest_atoms": "2 N at 1.84–1.85 Å", "ang_off_its_site": 0.48, "host_atoms_that_moved_over_0.3_bonds": 0, "Lowdin_charge_e": 0.96, "moment_added_to_the_cell_muB": 1.0, "guest's_Hirshfeld_moment_muB": 0.04, "charge_correction_eV": 0.05, "atoms": ["Cu 0.00 0.00 0.00", "N -0.28 -1.57 -0.91", "N 1.14 1.40 0.41", "Ga -1.92 1.38 0.44", "Ga 1.17 1.36 -1.61", "N -0.58 0.59 -2.56", "Ga -0.34 -1.40 2.33", "Ga 1.24 -2.45 0.00", "Ga 2.76 0.37 0.74", "N -0.48 0.54 2.83", "Ga -1.95 -2.41 -0.68", "N 2.84 -1.40 -0.27", "N -1.72 1.18 2.40", "Ga -0.41 -1.41 -2.85", "N -1.82 -2.37 1.28", "N 1.29 -2.36 1.94", "N -1.81 1.18 -2.73"]}, "in_the_perfect_crystal": {"nearest_atoms": "4 N at 1.96–2.04 Å", "ang_off_its_site": 0.01, "host_atoms_that_moved_over_0.3_bonds": 0, "Lowdin_charge_e": 1.23, "moment_added_to_the_cell_muB": 1.0, "guest's_Hirshfeld_moment_muB": 0.62, "charge_correction_eV": 0.06, "atoms": ["Cu 0.00 0.00 0.00", "N 0.00 0.00 1.96", "N -1.67 -0.96 -0.66", "N 1.67 -0.96 -0.66", "N 0.00 1.93 -0.66", "Ga -1.58 -0.92 2.56", "Ga 1.59 -0.92 2.56", "Ga 0.00 1.83 2.56", "Ga 0.00 1.84 -2.58", "Ga 1.59 -0.92 -2.58", "Ga -1.59 -0.92 -2.58", "Ga 3.17 -0.01 -0.02", "Ga -3.17 -0.01 -0.02", "Ga 1.58 2.75 -0.02", "Ga -1.59 -2.75 -0.02", "Ga 1.59 -2.75 -0.02", "Ga -1.58 2.75 -0.02", "N 0.00 0.00 -3.24"]}}, "run_times": ["r²SCAN relaxation of the host alone in the dipole's cell, with a search for lower electronic states, in our DFT code (672 atoms): 733 s on 32 vCPUs (AMD EPYC).", "a search of a defect's sites and shapes, with the learned potential PET-MAD, 2 runs (672 atoms): 299 to 400 s each on 16 vCPUs (AMD EPYC).", "r²SCAN relaxation of the defect in the dipole's cell, with a search for lower electronic states, in our DFT code, 20 runs (672 atoms): 52 to 483 s each on one H100.", "relaxations with a learned potential, and not DFT, 10 runs (672 atoms): 6 to 17 s each on one shared H100.", "r²SCAN relaxation of the host after the guest has left, in the dipole's cell, with a search for lower electronic states, in our DFT code (672 atoms): 41 s on one H100.", "HSE06 single point of the defect in the dipole's cell, with a search for lower electronic states, in our DFT code, 4 runs (672 atoms): 103 to 283 s each on one H100.", "HSE06 single point of the host alone in the dipole's cell, with a search for lower electronic states, in our DFT code (672 atoms): 83 s on one H200.", "r²SCAN relaxation of carriers that the clean core traps, in the dipole's cell, with a search for lower electronic states, in our DFT code, 8 runs (672 atoms): 875 to 9,835 s each on 32 vCPUs (AMD EPYC, AMD EPYC 9755, Intel Xeon).", "HSE06 single point of carriers that the clean core traps, in the dipole's cell, with a search for lower electronic states, in our DFT code (672 atoms): 83 s on one H200.", "HSE06 single point of carriers that the clean core traps, in the dipole's cell, with a search for lower electronic states, in our DFT code, which lacked memory, which ended unfinished, 2 runs: 1,740 to 2,451 s each on 60 vCPUs (AMD EPYC).", "HSE06 single point of carriers that the clean core traps, in the dipole's cell, with a search for lower electronic states, in our DFT code, 2 runs (672 atoms): 4,085 to 4,305 s each on 32 vCPUs (Intel Xeon).", "dielectric-dependent r²SCAN hybrid single point of the defect in the dipole's cell, with a search for lower electronic states, in our DFT code (672 atoms): 143 s on one H100.", "dielectric-dependent r²SCAN hybrid single point of the host alone in the dipole's cell, with a search for lower electronic states, in our DFT code (672 atoms): 111 s on one H100.", "r²SCAN relaxation of the host alone in the perfect supercell, with a search for lower electronic states, in our DFT code (672 atoms): 531 s on 32 vCPUs (AMD EPYC).", "r²SCAN relaxation of the defect in the perfect supercell, with a search for lower electronic states, in our DFT code, 7 runs (672 atoms): 63 to 240 s each on one H100.", "HSE06 single point of the defect in the perfect supercell, with a search for lower electronic states, in our DFT code, 4 runs (672 atoms): 101 to 306 s each on one H100.", "HSE06 single point of the host alone in the perfect supercell, with a search for lower electronic states, in our DFT code (672 atoms): 81 s on one H100.", "dielectric-dependent r²SCAN hybrid single point of the defect in the perfect supercell, with a search for lower electronic states, in our DFT code (672 atoms): 299 s on one H100.", "dielectric-dependent r²SCAN hybrid single point of the host alone in the perfect supercell, with a search for lower electronic states, in our DFT code (672 atoms): 99 s on one H200."]}